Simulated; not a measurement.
{"what": "Modifying a surface, as before an etch: added H, on bare NiSi(010), in the setting Pnma, whose b is the shortest axis", "coverage": "4 H atoms in the cell, which is 3.5 per nm², or 1 for each (1×1) cell of the unreconstructed face", "series": "The coverage changes, through 1, 4, 8, 12, 16, 24 and 32 in the cell.", "method": "Plane-wave PAW DFT in our DFT code, with a smooth cutoff centred on 570 eV, a shifted 3×3 mesh, a dipole correction, and Gaussian smearing of 0.2 eV, extrapolated to zero. Slabs and gases were relaxed in r²SCAN+rVV10. RPBE and rev-vdW-DF2 are single points on the r²SCAN+rVV10 structures and lattice, and of those only rev-vdW-DF2 has dispersion. The cell keeps the untreated lattice, so a modified layer can be strained. Energies have no zero-point, thermal or spin–orbit terms, and none is a barrier. Each slab's energy had a search for lower electronic states, spin-polarised ones included. Each gas is the lowest of a few shapes, in each functional's own lowest spin, which needn't be the measured ground state.", "starting_surface": "Ni₄₀Si₄₀, over 112.9 Å². The slab was cut from the bulk crystal, with 5 atomic layers. The lowest 2 are held at the bulk's places. This five-layer slab takes a (1×2) distortion of up to 0.5 Å, which is calculated and not a measured one, and an adsorbate can change it.", "search": "Basin hopping with short anneals, on the learned potentials PET-MAD-XS and PET-MAD-S (1.6), which have no spin, tried 7,594 structures, with the added atoms on the surface, in its bonds and beneath it. The lowest structures with other added elements were also tried here, first on a learned potential. The surface's own atoms could move, but none was added or lost. A structure didn't count if a molecule had come off (but for a hydride that hydrogen bonds hold), if two like added atoms had bonded, if one lay among the held atoms, or if it stood over 6 Å above the starting top. DFT calculated 16 of them and relaxed 2, with PET-MAD-S choosing the optimiser's steps. DFT ranked them without spin, apart from the few that had a search for lower states. The lowest in this cell needn't be the real surface's form, nor one that it can reach.", "known_errors": "This surface's values haven't been checked against measurements. On elemental metals, r²SCAN+rVV10 overbound 14 measured adatoms by a mean 12% of their bonds (0.41 eV), and RPBE erred by 5%. Against nine measured enthalpies of reactions among main-group gases, the bare electronic energies were off by a mean 2% (0.16 eV) in r²SCAN+rVV10, 8% in RPBE, 5% in rev-vdW-DF2 and 2% in HSE06. Against four of tungsten's fluorides, which also lack spin–orbit coupling, r²SCAN+rVV10 overbound by a mean 7% (0.9 eV). Removal energies haven't been checked against measurements, and aren't etch rates. They can jump by several eV between coverages, with how well the hole heals. Of about 1,600 whose remaining atoms another calculation also reached, a fifth were over 10% lower with the rest in its lowest known form. RPBE's removal energies can be far below the others'. In one test each on Si, TiN and HfO₂, relaxing the slabs in RPBE at its own volume raised them by 1, 5 and 19% (up to 0.65 eV), which closed under a fifth of that difference. A second search, twice as hard and from another seed, ended over 0.05 eV a cell above or below the first in 3 of 78 plain overlayers, and in 33 of 76 rebuilt layers. Those 33 differed by a median 3% of the mean reaction energy (0.04 eV), and four by over 10%. On the same structures and one k-point, VASP differed from our DFT code by a mean 0.7% in both 173 reaction energies (0.01 eV) and 100 removal energies (0.03 eV).", "lowest_structure_in_r²SCAN+rVV10": "The added atoms lie on the surface, and break none of its back bonds.", "reaction_energies_eV (negative is downhill)": [{"reaction": "1/2 H₂(g) → H(surface)", "mean_from_the_starting_surface": {"r²SCAN+rVV10": -0.64, "RPBE": -0.44, "rev-vdW-DF2": -0.51}, "methods_on_its_sign": "they agree", "mean_from_1_to_4_in_the_cell": {"r²SCAN+rVV10": -0.63, "RPBE": -0.43, "rev-vdW-DF2": -0.51}}, {"reaction": "H(g) → H(surface)", "mean_from_the_starting_surface": {"r²SCAN+rVV10": -2.97, "RPBE": -2.73, "rev-vdW-DF2": -2.94}, "methods_on_its_sign": "they agree"}], "taking_off_an_atom": {"about": "The energy to take one atom of the surface into the gas, alone or with ligands from within 5 Å. PET-MAD-S ranked up to 12 unlike atoms that have enough within that reach, mostly with only their own and the nearest others, and DFT relaxed what the easiest of those left behind. That had no further search, so each value is an upper bound on its reaction's energy in this cell. A lone atom was taken from a modified site. Bonds and moves are net changes, since a like atom can drop into the hole. Only these products were tried.", "from_this_surface": [{"leaves_as": "SiH₄(g)", "its_unpaired_electrons_in_r²SCAN+rVV10": 0, "energy_eV": {"r²SCAN+rVV10": 3.88, "RPBE": 2.75, "rev-vdW-DF2": 3.43}, "methods_on_the_sign": "they agree", "bonds_cut": {"Si–H": 3, "Ni–Si": 4, "Si–Si": 1}, "its_ligands": "It had 1 of its 4 ligands, and took 3 from other atoms.", "atoms_tried": 1, "largest_move_of_the_rest_Å": 0.35, "with_the_rest_in_its_lowest_known_form": {"about": "Another calculation reached a lower structure of the remaining atoms, by taking SiS off the surface with added S (1 in the cell). Getting there from this one may take several hops, which weren't calculated.", "energy_eV": {"r²SCAN+rVV10": 3.77, "RPBE": 2.78, "rev-vdW-DF2": 3.38}}}], "from_the_starting_surface": [{"leaves_as": "Ni(g)", "its_unpaired_electrons_in_r²SCAN+rVV10": 2, "energy_eV": {"r²SCAN+rVV10": 5.79, "RPBE": 5.2, "rev-vdW-DF2": 5.89}, "methods_on_the_sign": "they agree", "bonds_cut": {"Ni–Si": 4}, "atoms_tried": 3, "largest_move_of_the_rest_Å": 0.39, "with_the_rest_in_its_lowest_known_form": {"about": "Another calculation reached a lower structure of the remaining atoms, by taking NiO off the surface with added O (1 in the cell). Getting there from this one may take several hops, which weren't calculated.", "energy_eV": {"r²SCAN+rVV10": 5.63, "RPBE": 5.11, "rev-vdW-DF2": 5.75}}}]}, "the_modified_layer": {"about": "All in r²SCAN+rVV10, as means over each group. For the surface's own atoms, two numbers are the values before and after the modification. Bonds are judged by distance. A back bond joins two of the starting surface's atoms, other than H and terminal groups, and counts as broken once it's 25% longer or another atom has gone into it. ICOHP (more negative for a stronger covalent bond, and not a bond energy) and the bond order ICOBI come from our DFT code's own, still provisional projection, and compare only between bonds of the same elements. Bader's charges are left out where their basins are in doubt. Löwdin's depend on the projection, and show only trends.", "added_atoms": [{"atoms": "4 H, bonded to 1 Si", "height_over_those_Å": 1.36, "Bader_charge_e": -0.67, "Löwdin_charge_e": -0.05, "H–Si": {"length_Å": 1.497, "ICOHP_eV": -5.94, "ICOBI": 0.87}}], "lowest_and_highest_added_atom_over_the_starting_top_Å": [1.49, 1.49], "mean_distance_to_the_nearest_like_added_atom_Å": {"H": 2.98}, "the_surface's_atoms": [{"atoms": "4 Si, bonded to 1 H of the added atoms", "rise_Å": 0.14, "Bader_charge_e": [0.28, 0.88], "change_of_Löwdin_charge_e": 0.13, "back_bonds_an_atom": {"before": 5.0, "kept": 5.0}, "kept_back_bonds": {"to": "Ni, Si", "length_Å": [2.349, 2.407], "ICOHP_eV": [-2.53, -2.35], "ICOBI": [0.413, 0.374]}}], "broken_back_bonds_in_the_cell": 0}, "levels_eV": {"work_function_before_and_after": {"r²SCAN+rVV10": [4.78, 4.9], "RPBE": [4.55, 4.69], "rev-vdW-DF2": [4.87, 5.0]}, "its_change": {"r²SCAN+rVV10": 0.12, "RPBE": 0.14, "rev-vdW-DF2": 0.13}}, "other_structures": {"others_that_r²SCAN+rVV10_relaxed_to_within_0.01_to_0.2_eV_a_cell": 0}, "structure": {"about": "Relaxed in r²SCAN+rVV10, in Cartesian Å, and without its 32 deepest atoms.", "cell": [[10.179, 0.0, 0.0], [0.0, 11.095, 0.0], [0.0, 0.0, 26.0]], "added": ["H 1.94 2.16 10.11", "H 7.03 2.16 10.11", "H 9.58 0.61 10.11", "H 4.49 0.61 10.11"], "others": ["Si 1.60 2.70 8.75", "Si 6.69 2.70 8.75", "Si 4.14 0.08 8.75", "Si 9.23 0.08 8.75", "Ni 10.07 4.20 8.56", "Ni 4.98 4.20 8.56", "Ni 7.53 9.67 8.56", "Ni 2.44 9.67 8.56", "Si 6.81 7.44 8.52", "Si 1.72 7.44 8.52", "Si 4.26 6.43 8.52", "Si 9.35 6.43 8.52", "Ni 2.47 4.97 8.45", "Ni 5.01 8.90 8.45", "Ni 7.56 4.97 8.45", "Ni 10.10 8.90 8.45", "Ni 0.03 1.70 7.23", "Ni 2.57 1.07 7.23", "Ni 7.66 1.07 7.23", "Ni 5.12 1.70 7.23", "Si 8.54 3.26 7.21", "Si 3.45 3.26 7.21", "Si 0.91 10.60 7.21", "Si 5.99 10.60 7.21", "Si 0.88 5.17 6.88", "Si 3.42 8.70 6.88", "Si 8.51 8.70 6.88", "Si 5.97 5.17 6.88", "Ni 0.03 7.25 6.54", "Ni 2.58 6.62 6.54", "Ni 5.12 7.25 6.54", "Ni 7.66 6.62 6.54", "Si 1.63 2.19 5.43", "Si 4.17 0.59 5.43", "Si 6.72 2.19 5.43", "Si 9.26 0.59 5.43", "Ni 2.48 10.17 5.38", "Ni 7.57 10.17 5.38", "Ni 5.02 3.70 5.38", "Ni 10.11 3.70 5.38", "Ni 2.46 4.37 5.37", "Ni 7.55 4.37 5.37", "Ni 5.01 9.50 5.37", "Ni 10.10 9.50 5.37", "Si 1.63 8.06 5.16", "Si 6.72 8.06 5.16", "Si 4.17 5.81 5.16", "Si 9.26 5.81 5.16"]}, "run_times": ["r²SCAN+rVV10 relaxation of the starting surface in our DFT code, with other functionals' single points (80 atoms): 3,146 s on 16 vCPUs (Intel Xeon).", "r²SCAN+rVV10 relaxations of a gas in our DFT code, with other functionals' single points, 4 runs (1 to 5 atoms): 29 to 468 s each on 8 vCPUs (AMD EPYC).", "relaxations with the treatment undone, on the learned potential PET-MAD-S (1.6): 19 s on 32 vCPUs (Intel Xeon).", "r²SCAN+rVV10 relaxations of the surfaces that products leave behind, in our DFT code, with other functionals' single points, 2 runs (79 atoms): 815 to 1,720 s each on 32 vCPUs (Intel Xeon).", "basin hopping on the learned potentials PET-MAD-XS and PET-MAD-S (1.6), 2 runs (84 atoms): 770 to 872 s each on 16 vCPUs (AMD EPYC).", "r²SCAN+rVV10 relaxations of a coverage's candidates in our DFT code, with other functionals' single points (84 atoms): 1,380 s on 32 vCPUs (AMD EPYC).", "relaxations with a learned potential, and not DFT (84 atoms): 1 s on one shared H100."]}